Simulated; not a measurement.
{"formula": "EuZn2", "space_group": "Imma", "property": "Bader charges", "method": {"name": "r²SCAN, with Bader's analysis of the density", "program": "our DFT code", "known_error": "In our tests on over 100 crystals, our DFT code's and VASP's mean charges of an element differed by 0.01 e in the median, and by about 0.3 e at most, in perchlorates, where our DFT code's match a calculation with all the electrons."}, "notes": ["A Bader charge is not an oxidation state: in a salt it's usually smaller, and in an alloy it also counts how the atoms share the space.", "Our own script averages the atoms' charges, and gives any maximum of the density on a bond between two like atoms of a non-metal or metalloid to those atoms.", "Electrons between the atoms, as in an electride, count as an atom's unless the density has a maximum there.", "The remaining notes are on the crystal's structure and ground state.", "r²SCAN puts Eu's filled 4f levels too high, which narrows the gap of a compound of divalent Eu or closes it, and its volume can be 5% too small.", "A non-collinear magnetic order, of which none was calculated, may be lower.", "r²SCAN can choose the wrong magnetic order in a metal."], "caution": "The crystal's structure or ground state is in some doubt; see the notes after the results.", "structure": {"cell": {"a": 4.624, "b": 7.508, "c": 7.46}, "sites": [["Eu", "4e", 0, 0.25, 0.0511], ["Zn", "8h", 0, 0.0652, 0.6632]], "relaxed_in": "r²SCAN", "starting_structure": "a calculated one from the Materials Project"}, "values": {"mean_charges_e": {"Eu": 1.2, "Zn": -0.6}, "mean_basin_volumes_Å3": {"Eu": 21.3, "Zn": 21.7}}, "ground_state": {"method": "r²SCAN", "program": "our DFT code", "energy_above_hull_meV_per_atom": 0, "magnetic_order": "antiferromagnetic", "kind_of_order_is_decided_in_this_method": false}, "notes_on_the_results": {"notes": ["The remaining notes are on the crystal's structure and ground state.", "Learned potentials relaxed some other structures of this formula and put them higher, and DFT didn't calculate them, so one may still be lower.", "The magnetic order is undecided, since the lowest states are too close to rank with confidence.", "In its magnetic order, a distortion strains the crystal by up to 0.7% and shifts atoms by up to 0.01 Å, which is averaged out in the structure that is given."]}, "run_times": {"this_property": ["Our DFT code, r²SCAN single point with Bader charges (12 atoms, 384 k-points, spin-polarised): 1.7 min on 16 vCPUs (AMD EPYC)."]}}